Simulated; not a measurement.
{"formula": "Mg2C3", "space_group": "C2/m", "property": "phonon spectrum", "method": {"name": "harmonic phonons by finite displacements in r²SCAN", "program": "The DFT code for the forces and phonopy 4.13 for the interpolation, with our own scripts for the force constants and sums", "known_error": "In our tests of r²SCAN on insulators without moments, the highest optical frequency at Γ, without any longitudinal shift, was typically 1.3% from the measured one (91 crystals) and the entropy at 298 K 1.2% (62), with nine in ten within about 6 and 4%, but one soft polar mode was 30% too low."}, "notes": ["The force constants are from frozen waves at 24 distinct wavevectors, on a superlattice that is at least 13 Å across.", "The LO–TO splitting is from Born charges and ε∞ found by perturbation theory with r²SCAN.", "The optical frequencies at Γ are without the shift of the longitudinal modes.", "The sums over the modes are given whether or not the crystal survives to each temperature, and leave out anharmonicity and thermal expansion.", "An instability between the calculated wavevectors could be missed, as could a weak one to a uniform strain.", "The Debye temperature is that of a Debye spectrum with the same mean frequency, and can lie far from the usual one, which rests on the sound waves.", "Wavevectors q are in the reciprocal axes of the conventional cell.", "The remaining notes are on the crystal's structure and ground state.", "The gap in r²SCAN is typically 20 to 30% too narrow, by our tests."], "caution": "Some of these results are doubtful; see the notes after them.", "values": {"has_imaginary_modes": false, "highest_frequency_cm-1": 1879, "optical_frequencies_at_gamma_cm-1": [232, 257, 293, 306, 318, 332, 383, 400, 590, 660, 1218, 1731], "highest_longitudinal_frequency_at_gamma_cm-1": 1879, "frequencies_at_zone_boundary_cm-1": {"q = (0, 0, 1/2)": [128, 134, 195, 201, 250, 285, 312, 323, 364, 380, 441, 588, 663, 1213, 1862], "q = (1/2, 1/2, 1/2)": [176, 181, 195, 227, 230, 248, 309, 387, 390, 446, 457, 602, 680, 1207, 1755], "q = (1/2, 1/2, 0)": [201, 209, 234, 241, 258, 284, 317, 352, 357, 410, 489, 604, 677, 1199, 1730], "q = (1, 0, 0)": [201, 208, 220, 296, 308, 311, 350, 390, 410, 414, 425, 617, 680, 1197, 1691], "q = (1, 0, 1/2)": [202, 204, 236, 286, 300, 306, 366, 382, 396, 417, 452, 621, 683, 1190, 1664]}, "dispersion_cm-1": {"(ζ, 0, 0)": {"ζ = 0": [0, 0, 0, 232, 257, 293, 318, 332, 383, 400, 465, 590, 665, 1218, 1825], "ζ = 1/4*": [96, 110, 155, 237, 251, 308, 309, 342, 372, 407, 450, 596, 669, 1210, 1803], "ζ = 1/2": [162, 211, 245, 258, 270, 291, 339, 349, 370, 416, 419, 607, 677, 1199, 1766], "ζ = 3/4*": [196, 233, 247, 283, 287, 301, 358, 380, 384, 404, 426, 615, 680, 1196, 1718], "ζ = 1": [201, 208, 220, 296, 308, 311, 350, 390, 410, 414, 425, 617, 680, 1197, 1691]}, "(0, ζ, 0)": {"ζ = 0": [0, 0, 0, 232, 257, 306, 318, 332, 383, 400, 439, 648, 660, 1218, 1731], "ζ = 1/4*": [95, 113, 148, 238, 268, 308, 319, 337, 379, 399, 437, 639, 663, 1218, 1725], "ζ = 1/2": [158, 164, 231, 258, 289, 304, 341, 356, 384, 406, 421, 626, 671, 1207, 1707], "ζ = 3/4*": [183, 201, 219, 285, 305, 323, 347, 382, 403, 406, 419, 620, 677, 1199, 1693], "ζ = 1": [201, 208, 220, 296, 308, 311, 350, 390, 410, 414, 425, 617, 680, 1197, 1691]}, "(0, 0, ζ)": {"ζ = 0": [0, 0, 0, 232, 257, 293, 307, 318, 383, 400, 463, 590, 661, 1218, 1855], "ζ = 1/8*": [41, 45, 92, 228, 252, 295, 308, 315, 376, 397, 463, 590, 661, 1218, 1856], "ζ = 1/4": [81, 84, 166, 219, 242, 302, 303, 314, 360, 391, 463, 589, 662, 1216, 1858], "ζ = 3/8*": [114, 116, 200, 208, 240, 290, 308, 320, 356, 383, 453, 588, 663, 1214, 1861], "ζ = 1/2": [128, 134, 195, 201, 250, 285, 312, 323, 364, 380, 441, 588, 663, 1213, 1862]}}, "density_of_states": {"bin_width_cm-1": 100, "percent_of_modes": [1, 9, 27, 24, 12, 1, 12, 0, 0, 0, 0, 2, 5, 0, 0, 0, 1, 5, 1]}, "mean_frequency_cm-1": 502, "mean_frequency_by_element_cm-1": {"Mg": 264, "C": 660}, "debye_temperature_of_the_mean_frequency_K": 962, "widest_gap_cm-1": 506, "branch_groups": [{"branches": 11, "range_cm-1": [0, 537], "kinetic_energy_percent": {"Mg": 54, "C": 46}}, {"branches": 1, "range_cm-1": [588, 648], "kinetic_energy_percent": {"C": 99}}, {"branches": 1, "range_cm-1": [660, 684], "kinetic_energy_percent": {"C": 97}}, {"branches": 1, "range_cm-1": [1190, 1219], "kinetic_energy_percent": {"C": 100}}, {"branches": 1, "range_cm-1": [1664, 1879], "kinetic_energy_percent": {"C": 100}}], "zero_point_energy_meV_per_atom": 93.3, "vibrational_free_energy_meV_per_atom": {"50 K": 93, "100 K": 93, "200 K": 87, "298 K": 75, "600 K": 5, "1000 K": -139}, "vibrational_entropy_J_per_K_mol_atoms": {"50 K": 0.3, "100 K": 2.3, "200 K": 8.9, "298 K": 14.9, "600 K": 28.6, "1000 K": 40.1}, "isochoric_heat_capacity_J_per_K_mol_atoms": {"50 K": 1.0, "100 K": 5.6, "200 K": 13.3, "298 K": 17.1, "600 K": 21.5, "1000 K": 23.4}, "isochoric_specific_heat_at_298_K_J_per_g_K": 1.01, "mean_on_site_force_constant_N_per_m": {"Mg": 111, "C": 468}, "rms_displacement_along_one_axis_at_298_K_Å": null, "rms_displacement_along_one_axis_at_0_K_Å": null, "rms_displacement_by_axis_at_298_K_Å": null}, "structure": {"cell": {"a": 4.773, "b": 4.678, "c": 5.012, "beta": 104.31}, "sites": [["Mg", "4i", 0.3083, 0, 0.6984], ["C", "2a", 0, 0, 0], ["C", "4i", 0.1957, 0, 0.2386]], "relaxed_in": "r²SCAN", "starting_structure": "a calculated one from the Materials Cloud three-dimensional crystals database, as copied in the data set Massive Atomic Diversity"}, "ground_state": {"method": "r²SCAN", "program": "dft", "energy_above_hull_meV_per_atom": 112, "magnetic_order": "none"}, "notes_on_the_results": {"notes": ["No mode is imaginary at the wavevectors that were calculated. Between them the interpolation dips to 14i cm⁻¹ in a few modes, which is probably its own error.", "The zone's boundary is listed only where a wave doubles the cell. The softest mode there has 84% of its kinetic energy on Mg and 16% on C, and moves the atoms mostly along b. Mg moves furthest.", "The displacements are unsettled and may be far off, and the sums at 50 to 200 K are less sure than the rest, since they rest on the longest waves, which the interpolation makes too soft.", "The dispersion's lines are in the reciprocal axes of the conventional cell, and run from Γ up to the wave that doubles the primitive cell. A point with * is interpolated, which is least sure for the lowest branches, and can make a real mode imaginary. At ζ = 0 the longitudinal modes have their shift for that direction. Here the interpolation may well make the lowest modes too soft.", "The remaining notes are on the crystal's structure and ground state.", "Another structure of this formula, one from the Materials Project in space group Pnnm, lies 53 meV per atom below the crystal."]}, "run_times": {"this_property": ["r²SCAN single point, 49 runs: from 6 s (5 atoms, 512 k-points) to 27 s (10 atoms, 256 k-points) on 4 vCPUs (AMD EPYC), summing to 13 min.", "r²SCAN single point, 118 runs (20 atoms, 128 k-points): 8 to 19 s each on 16 vCPUs (AMD EPYC), summing to 24 min.", "r²SCAN DFPT permittivity and Born charges with their ground state (5 atoms, 288 k-points, further k-points of its own for the field's response): 10 s on 16 vCPUs (AMD EPYC).", "phonopy, phonon spectrum and thermal properties from given force constants (5 atoms): 3 s on 4 vCPUs (AMD EPYC).", "phonopy, phonon density of states from given force constants (5 atoms): 2 s on 4 vCPUs (AMD EPYC).", "phonopy, phonon dispersion from given force constants (5 atoms): 2 s on 4 vCPUs (AMD EPYC).", "Together these used 7.2 vCPU-hours."]}}